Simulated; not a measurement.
{"formula": "CoP4O12", "space_group": "P2_1", "property": "relaxed structure and formation energy", "method": {"name": "r²SCAN+U (U = 2.3 eV on Co)", "program": "dft", "known_error": "On oxides and halides with a U in our tests, it missed measured formation enthalpies by 0.03 eV per atom and volumes by 1% on average. Its competing phases and elements may have used any of our builds. Put on one zero, their energies agreed within 0.13 meV per atom in nine of ten, but about one magnetic run in fifty ended in another state."}, "notes": ["The hull is built from a list of measured and predicted phases of these elements, in the same method. Most of those were relaxed by a learned potential and then loosely by DFT, which in a few left the potential's cell as it was.", "The energies of the metals with a U, and of O₂, F₂ and Cl₂, each have a shift that is fitted to measured formation enthalpies.", "A label such as P1 counts that element's sites, in the structure's order.", "The formation energy is relative to Co's fitted energy, black P (measured enthalpies usually start from red P or else from white P, which lies higher) and O₂'s fitted energy.", "Its gap is called direct or indirect in the zone of the magnetic cell, which is twice as large as the crystal's primitive cell and folds its bands.", "In our tests on oxides, the gap in r²SCAN with a U missed measured ones by 0.5 eV on average, and was about as often too wide as too narrow.", "r²SCAN+U can choose the wrong magnetic order, or give one to a crystal that really has none."], "caution": "Some of these results are doubtful; see the notes after them.", "structure": {"cell": {"a": 5.217, "b": 13.117, "c": 7.211, "beta": 100.1}, "sites": [["Co", "2a", 0.0058, -0.0011, 0.0108], ["P", "2a", 0.3263, 0.5943, 0.3748], ["P", "2a", 0.3775, 0.931, 0.3934], ["P", "2a", 0.4792, 0.3649, 0.9613], ["P", "2a", 0.4855, 0.1379, 0.9678], ["O", "2a", 0.1193, 0.5269, 0.2672], ["O", "2a", 0.1222, 0.9589, 0.274], ["O", "2a", 0.2008, 0.6925, 0.4242], ["O", "2a", 0.2236, 0.3747, 0.0236], ["O", "2a", 0.2288, 0.1269, 0.0275], ["O", "2a", 0.2888, 0.5763, 0.9339], ["O", "2a", 0.299, 0.9293, 0.9432], ["O", "2a", 0.3899, 0.8681, 0.5648], ["O", "2a", 0.4176, 0.7517, 0.0123], ["O", "2a", 0.4397, 0.3815, 0.7393], ["O", "2a", 0.4506, 0.1171, 0.7444], ["O", "2a", 0.476, 0.5398, 0.5537]], "relaxed_in": "r²SCAN+U (U = 2.3 eV on Co)", "before_relaxation": {"source": "a calculated one from the Alexandria database", "space_group": "P2_1", "cell": {"a": 5.254, "b": 13.339, "c": 7.374, "beta": 100.03}, "sites": [["Co", "2a", 0.006, 0, 0.0095], ["P", "2a", 0.3185, 0.5926, 0.3737], ["P", "2a", 0.3712, 0.9323, 0.3917], ["P", "2a", 0.4804, 0.3649, 0.9559], ["P", "2a", 0.4876, 0.1387, 0.9619], ["O", "2a", 0.1191, 0.5233, 0.2646], ["O", "2a", 0.1213, 0.9644, 0.2718], ["O", "2a", 0.1925, 0.6871, 0.4295], ["O", "2a", 0.2242, 0.3758, 0.0166], ["O", "2a", 0.2303, 0.1267, 0.02], ["O", "2a", 0.2852, 0.5788, 0.9391], ["O", "2a", 0.2964, 0.9275, 0.948], ["O", "2a", 0.3694, 0.868, 0.5578], ["O", "2a", 0.4197, 0.7522, 0.0179], ["O", "2a", 0.4447, 0.3815, 0.7369], ["O", "2a", 0.4561, 0.1178, 0.7422], ["O", "2a", 0.4721, 0.5361, 0.5473]]}}, "values": {"formation_energy_eV_per_atom": -2.017, "energy_above_hull_meV_per_atom": 88, "band_gap_eV": 0.65, "gap_is_direct": true, "least_direct_gap_eV": 0.65, "density_g_per_cm3": 2.56, "volume_Å3_per_atom": 14.29, "magnetic_order": "antiferromagnetic", "kind_of_order_is_decided_in_this_method": false, "net_moment_μB_per_formula_unit": 0.0, "dimensions_of_bonding": 3, "is_polar": true, "nearest_neighbours_Å": {"P–O": 1.48, "Co–O": 1.92}, "neighbours": {"Co": "6 O at 1.92 to 2.03 Å [CoO₆ octahedron, angles 86 to 95°]", "P1, P2, P3 and P4": "4 O at 1.48 to 1.63 Å", "O1, O2, O4, O5, O6 and O7": "1 P at 1.48 to 1.50 Å and 1 Co at 1.92 to 2.03 Å (P–O–Co 125 to 140°)", "O3 and O8": "1 P at 1.48 to 1.52 Å", "O9, O10, O11 and O12": "2 P at 1.56 to 1.63 Å (127 to 142° apart)"}, "lowest_mixture_of_other_formulas": [{"formula": "CoP3O9", "space_group": "Pbcm", "share_of_atoms": 0.765, "formation_energy_eV_per_atom": -2.154, "structure_is_from": "the Materials Project"}, {"formula": "P2O5", "space_group": "Pnma", "share_of_atoms": 0.206, "formation_energy_eV_per_atom": -2.224, "structure_is_from": "the Materials Project"}, {"formula": "O2", "share_of_atoms": 0.029}], "energy_above_that_mixture_meV_per_atom": 88}, "notes_on_the_results": {"notes": ["DFT reaches this structure both by itself and after a learned potential has taken the relaxation's first steps. No distortion of lower symmetry was looked for, except any that an order of spins or orbitals brings, so the crystal may be unstable against one.", "Through its 6 O, Co shares corners with 6 P. Through their 4 O, P1 and P2 each share corners with 1 Co and 2 P (P–O–P 127 to 138°). Through their 4 O, P3 and P4 each share corners with 2 Co and 2 P (P–O–P 127 to 142°).", "No other structure of this formula was found to lie lower.", "Occupations of the d shells' natural orbitals, out of 1 for each spin, with U = 2.3 eV on Co: Co, majority 1.00 × 3, 0.99 × 2 and minority 0.99, 0.31, 0.26, 0.13, 0.10.", "The electrons with a U may settle in several states, and this is the lowest that a search found in this cell."]}, "run_times": {"relaxation_and_ground_state": ["The learned potential PET-OMat, first guess at the structure, which DFT may not use (34 atoms): 15 s on 4 vCPUs (AMD EPYC).", "r²SCAN+U single point, 29 runs: from 13 s (68 atoms, 6 k-points, spin-polarised, light settings) to 62 s (34 atoms, 96 k-points, spin-polarised) on 16 vCPUs, summing to 14 min.", "r²SCAN+U single point (34 atoms, 24 k-points, light settings): 22 s on 4 vCPUs (AMD EPYC).", "r²SCAN+U search for the lowest filling of the orbitals, 2 runs (34 atoms, 6 k-points, spin-polarised, light settings): 5.7 to 14 min each on 4 vCPUs (AMD EPYC).", "r²SCAN+U search for the lowest filling of the orbitals (68 atoms, 4 k-points, spin-polarised, light settings): 41 s on 16 vCPUs (AMD EPYC).", "r²SCAN+U relaxation, 4 runs (34 atoms): from 26 s (80 k-points, 2 steps) to 2.0 min (40 k-points, spin-polarised, 11 steps) on 16 vCPUs (AMD EPYC), summing to 3.9 min.", "r²SCAN+U single point with band energies, 2 runs (68 atoms, 40 k-points, spin-polarised): 84 s (bands at 22 k-points) and 3.4 min (bands at 80 k-points) on 16 vCPUs (AMD EPYC).", "Together these used 7.7 vCPU-hours."]}}